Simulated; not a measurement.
{"formula": "Sc2Pt2Sn", "space_group": "C2/c", "property": "Bader charges", "method": {"name": "r²SCAN, with Bader's analysis of the density", "program": "our DFT code", "known_error": "In our tests on over 100 crystals, our DFT code's and VASP's mean charges of an element differed by 0.01 e in the median, and by about 0.3 e at most, in perchlorates, where our DFT code's match a calculation with all the electrons."}, "notes": ["A Bader charge is not an oxidation state: in a salt it's usually smaller, and in an alloy it also counts how the atoms share the space.", "Our own script averages the atoms' charges, and gives any maximum of the density on a bond between two like atoms of a non-metal or metalloid to those atoms.", "Electrons between the atoms, as in an electride, count as an atom's unless the density has a maximum there.", "The values leave out spin–orbit coupling."], "caution": "The crystal's structure or ground state is in some doubt; see the notes after the results.", "structure": {"cell": {"a": 9.777, "b": 5.254, "c": 7.858, "beta": 107.64}, "sites": [["Sc", "8f", 0.1584, 0.1632, 0.1526], ["Pt", "8f", 0.1316, 0.3663, 0.4957], ["Sn", "4e", 0, 0.7237, 0.25]], "relaxed_in": "r²SCAN", "starting_structure": "a calculated one from the Alexandria database"}, "values": {"mean_charges_e": {"Sc": 1.63, "Pt": -1.53, "Sn": -0.2}, "mean_basin_volumes_Å3": {"Sc": 11.3, "Pt": 25.2, "Sn": 23.2}}, "ground_state": {"method": "r²SCAN", "program": "our DFT code", "energy_above_hull_meV_per_atom": 113, "magnetic_order": "none"}, "notes_on_the_results": {"notes": ["The remaining notes are on the crystal's structure and ground state.", "Another structure of this formula, one built by analogy with a form of Sc₂Ni₂Sn, in space group P4/mbm, lies 79 meV per atom below the crystal."]}, "run_times": {"this_property": ["Our DFT code, r²SCAN single point with Bader charges (10 atoms, 480 k-points): 20 s on 16 vCPUs (Intel Xeon)."]}}